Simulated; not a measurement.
{"series": "P on C in 3C-SiC", "what_changes": "the dopant's concentration, and with it the shape of its ordered array", "about": "These values are gathered from the members' own records, and the series may have further members that aren't given here. A pair of members is compared in the methods that have both. The methods disagree on it if two put it in opposite orders, each by more than any stated margin, and it's otherwise too close to tell if one is within that margin. Signs are counted likewise. A percentage is null where the mean size is within the margin. Agreement between methods doesn't show that they're right.", "quantities": [{"quantity": "free electrons for each dopant, with holes negative", "methods_and_checks": ["Plane-wave PAW calculations in VASP 6.6.1 (our patched build) of ordered supercells with the undoped lattice, on r²SCAN's structures (with rVV10 in a layered host), with no spin–orbit coupling. Our own script unfolds their bands onto the host's."], "members": [{"r²SCAN": 1.0, "TASK": 1.0, "LAK": 1.0}, {"member": "1.56% of the C sites (7.6×10²⁰ cm⁻³)", "HSE06": 1.0, "r²SCAN": 1.0, "TASK": 1.0, "LAK": 1.0}, {"member": "3.12% of the C sites (1.5×10²¹ cm⁻³)", "HSE06": 1.0, "r²SCAN": 1.0, "TASK": 1.0, "LAK": 1.0}, {"member": "3.7% of the C sites (1.8×10²¹ cm⁻³)", "HSE06": 1.0, "r²SCAN": 1.0, "TASK": 1.0, "LAK": 1.0}, {"member": "6.25% of the C sites (3.0×10²¹ cm⁻³)", "note": "In HSE06, r²SCAN, TASK and LAK its effect on the Fermi level is uncertain.", "HSE06": 1.0, "r²SCAN": 1.0, "TASK": 1.0, "LAK": 1.0}], "agreement": {"margin": 0.15, "all methods": {"on_each_member's_sign": {"agree": 5, "disagree": 0}, "on_each_pair's_order": {"agree": 0, "disagree": 0, "too_close_to_tell": 10}}, "TASK against r²SCAN": {"on_each_member's_sign": {"agree": 5, "disagree": 0}, "on_each_pair's_order": {"agree": 0, "disagree": 0, "too_close_to_tell": 10}, "mean_difference": 0.0, "mean_absolute_difference_as_percent_of_the_mean_size": 0.0, "mean_absolute_difference_in_changes_between_members_as_percent_of_their_mean_size": null}, "LAK against r²SCAN": {"on_each_member's_sign": {"agree": 5, "disagree": 0}, "on_each_pair's_order": {"agree": 0, "disagree": 0, "too_close_to_tell": 10}, "mean_difference": 0.0, "mean_absolute_difference_as_percent_of_the_mean_size": 0.0, "mean_absolute_difference_in_changes_between_members_as_percent_of_their_mean_size": null}, "HSE06 against r²SCAN": {"on_each_member's_sign": {"agree": 4, "disagree": 0}, "on_each_pair's_order": {"agree": 0, "disagree": 0, "too_close_to_tell": 6}, "mean_difference": 0.0, "mean_absolute_difference_as_percent_of_the_mean_size": 0.0, "mean_absolute_difference_in_changes_between_members_as_percent_of_their_mean_size": null}}}, {"quantity": "the change in the gap between the host's band edges, at the undoped lattice, in eV", "methods_and_checks": ["Plane-wave PAW calculations in VASP 6.6.1 (our patched build) of ordered supercells with the undoped lattice, on r²SCAN's structures (with rVV10 in a layered host), with no spin–orbit coupling. Our own script unfolds their bands onto the host's. None of these functionals has the carriers' dynamical screening, which narrows a real doped crystal's gap, and only the hybrid has part of their exchange. The gap's narrowing by carriers missed our check: for Si in β-Ga₂O₃ and Zn in GaAs, HSE06 gave only about 12% of that inferred from measurements, and the meta-GGAs about 5%. For 11 isovalent dopants in tetrahedral hosts and In₂O₃, HSE06's change of gap, with the lattice free, always had the measured sign, and a median error of 0.02 eV, or 18% (15 to 34% in the meta-GGAs). It missed our check on the differences between one host's dopants. The array's shape matters. For 147 dopants in two shapes of cell, scaled to one concentration, r²SCAN's change of gap differed by a median of 0.012 eV (28% of it), and for one in ten by over 0.04 eV, or more than its own size. The edges are the host's own, at Γ and at X, and each is the mean of any states that the dopant splits, at one k-point of the cell. Its own states, a split-off one or another valley may lie further into the gap."], "members": [{"r²SCAN": -0.033, "TASK": -0.046, "LAK": -0.049}, {"member": "1.56% of the C sites (7.6×10²⁰ cm⁻³)", "HSE06": -0.084, "r²SCAN": -0.054, "TASK": -0.075, "LAK": -0.081}, {"member": "3.12% of the C sites (1.5×10²¹ cm⁻³)", "HSE06": -0.139, "r²SCAN": -0.1, "TASK": -0.139, "LAK": -0.148}, {"member": "3.7% of the C sites (1.8×10²¹ cm⁻³)", "HSE06": -0.206, "r²SCAN": -0.138, "TASK": -0.186, "LAK": -0.2}, {"member": "6.25% of the C sites (3.0×10²¹ cm⁻³)", "note": "In HSE06, r²SCAN, TASK and LAK its effect on the Fermi level is uncertain.", "HSE06": -0.294, "r²SCAN": -0.211, "TASK": -0.285, "LAK": -0.299}], "agreement": {"margin": 0.01, "all methods": {"on_each_member's_sign": {"agree": 5, "disagree": 0}, "on_each_pair's_order": {"agree": 10, "disagree": 0}}, "TASK against r²SCAN": {"on_each_member's_sign": {"agree": 5, "disagree": 0}, "on_each_pair's_order": {"agree": 10, "disagree": 0}, "mean_difference": -0.039, "mean_absolute_difference_as_percent_of_the_mean_size": 36.4, "mean_absolute_difference_in_changes_between_members_as_percent_of_their_mean_size": 33.9}, "LAK against r²SCAN": {"on_each_member's_sign": {"agree": 5, "disagree": 0}, "on_each_pair's_order": {"agree": 10, "disagree": 0}, "mean_difference": -0.0482, "mean_absolute_difference_as_percent_of_the_mean_size": 45.0, "mean_absolute_difference_in_changes_between_members_as_percent_of_their_mean_size": 40.7}, "HSE06 against r²SCAN": {"on_each_member's_sign": {"agree": 4, "disagree": 0}, "on_each_pair's_order": {"agree": 6, "disagree": 0}, "mean_difference": -0.055, "mean_absolute_difference_as_percent_of_the_mean_size": 43.7, "mean_absolute_difference_in_changes_between_members_as_percent_of_their_mean_size": 36.9}}}, {"quantity": "the change in the gap once the lattice is free, in eV", "methods_and_checks": ["Plane-wave PAW calculations in VASP 6.6.1 (our patched build) of ordered supercells with the undoped lattice, on r²SCAN's structures (with rVV10 in a layered host), with no spin–orbit coupling. Our own script unfolds their bands onto the host's. None of these functionals has the carriers' dynamical screening, which narrows a real doped crystal's gap, and only the hybrid has part of their exchange. The gap's narrowing by carriers missed our check: for Si in β-Ga₂O₃ and Zn in GaAs, HSE06 gave only about 12% of that inferred from measurements, and the meta-GGAs about 5%. For 11 isovalent dopants in tetrahedral hosts and In₂O₃, HSE06's change of gap, with the lattice free, always had the measured sign, and a median error of 0.02 eV, or 18% (15 to 34% in the meta-GGAs). It missed our check on the differences between one host's dopants. The array's shape matters. For 147 dopants in two shapes of cell, scaled to one concentration, r²SCAN's change of gap differed by a median of 0.012 eV (28% of it), and for one in ten by over 0.04 eV, or more than its own size. The edges are the host's own, at Γ and at X, and each is the mean of any states that the dopant splits, at one k-point of the cell. Its own states, a split-off one or another valley may lie further into the gap. To that is added the undoped host's change of gap, in r²SCAN, under the strain that would free the doped cell."], "members": [{"r²SCAN": -0.03, "TASK": -0.042, "LAK": -0.046}, {"member": "1.56% of the C sites (7.6×10²⁰ cm⁻³)", "HSE06": -0.078, "r²SCAN": -0.048, "TASK": -0.069, "LAK": -0.075}, {"member": "3.12% of the C sites (1.5×10²¹ cm⁻³)", "HSE06": -0.128, "r²SCAN": -0.088, "TASK": -0.127, "LAK": -0.137}, {"member": "3.7% of the C sites (1.8×10²¹ cm⁻³)", "HSE06": -0.192, "r²SCAN": -0.124, "TASK": -0.172, "LAK": -0.186}, {"member": "6.25% of the C sites (3.0×10²¹ cm⁻³)", "note": "In HSE06, r²SCAN, TASK and LAK its effect on the Fermi level is uncertain.", "HSE06": -0.271, "r²SCAN": -0.188, "TASK": -0.261, "LAK": -0.275}], "agreement": {"margin": 0.01, "all methods": {"on_each_member's_sign": {"agree": 5, "disagree": 0}, "on_each_pair's_order": {"agree": 10, "disagree": 0}}, "TASK against r²SCAN": {"on_each_member's_sign": {"agree": 5, "disagree": 0}, "on_each_pair's_order": {"agree": 10, "disagree": 0}, "mean_difference": -0.0386, "mean_absolute_difference_as_percent_of_the_mean_size": 40.4, "mean_absolute_difference_in_changes_between_members_as_percent_of_their_mean_size": 38.0}, "LAK against r²SCAN": {"on_each_member's_sign": {"agree": 5, "disagree": 0}, "on_each_pair's_order": {"agree": 10, "disagree": 0}, "mean_difference": -0.0482, "mean_absolute_difference_as_percent_of_the_mean_size": 50.4, "mean_absolute_difference_in_changes_between_members_as_percent_of_their_mean_size": 45.2}, "HSE06 against r²SCAN": {"on_each_member's_sign": {"agree": 4, "disagree": 0}, "on_each_pair's_order": {"agree": 6, "disagree": 0}, "mean_difference": -0.0553, "mean_absolute_difference_as_percent_of_the_mean_size": 49.3, "mean_absolute_difference_in_changes_between_members_as_percent_of_their_mean_size": 41.0}}}, {"quantity": "the Fermi level's depth into the conduction band, in eV", "methods_and_checks": ["Plane-wave PAW calculations in VASP 6.6.1 (our patched build) of ordered supercells with the undoped lattice, on r²SCAN's structures (with rVV10 in a layered host), with no spin–orbit coupling. Our own script unfolds their bands onto the host's. The rise of the absorption edge, or of the Fermi level over the valence edge, missed our check: for 10 donors in oxides and GaN, HSE06's was always above the measured one, by a median of 0.24 eV, or 82%, and the meta-GGAs' by 0.23 to 0.29 eV. It had the right order in 39 of the 41 pairs of one lab's samples that differ by over 0.05 eV. Between two shapes of cell, for 120 donors and acceptors in r²SCAN, the dopant's effect on the Fermi level differed by a median of 0.006 eV (2% of its depth), and for one in ten by over 0.04 eV (9%). Its effect on the mass differed by under 4% of the mass for nine in ten."], "members": [{"r²SCAN": 0.293, "TASK": 0.312, "LAK": 0.279}, {"member": "1.56% of the C sites (7.6×10²⁰ cm⁻³)", "r²SCAN": 0.404, "TASK": 0.43, "LAK": 0.385}, {"member": "3.12% of the C sites (1.5×10²¹ cm⁻³)", "r²SCAN": 0.61, "TASK": 0.648, "LAK": 0.58}, {"member": "3.7% of the C sites (1.8×10²¹ cm⁻³)", "r²SCAN": 0.692, "TASK": 0.743, "LAK": 0.673}, {"member": "6.25% of the C sites (3.0×10²¹ cm⁻³)", "note": "In HSE06, r²SCAN, TASK and LAK its effect on the Fermi level is uncertain.", "r²SCAN": 0.884, "TASK": 0.94, "LAK": 0.836}]}, {"quantity": "the electrons' optical mass, in free electron masses", "methods_and_checks": ["Plane-wave PAW calculations in VASP 6.6.1 (our patched build) of ordered supercells with the undoped lattice, on r²SCAN's structures (with rVV10 in a layered host), with no spin–orbit coupling. Our own script unfolds their bands onto the host's. The masses missed our check against measured plasma energies: for 10 pairs of host and dopant, HSE06's median error was 32%, and the meta-GGAs' 19 to 34%. In HSE06, Mo in In₂O₃ got no mass, and counts as a miss. P in Ge was within 1%, Sn in In₂O₃ about 10% too light, C in GaAs 45% too heavy, and Nb in SrTiO₃ 65% too light. Two labs' masses for Al in ZnO themselves differ by a factor of 1.8. Between two shapes of cell, for 120 donors and acceptors in r²SCAN, the dopant's effect on the Fermi level differed by a median of 0.006 eV (2% of its depth), and for one in ten by over 0.04 eV (9%). Its effect on the mass differed by under 4% of the mass for nine in ten."], "members": [{"r²SCAN": 0.326, "TASK": 0.307, "LAK": 0.335}, {"member": "1.56% of the C sites (7.6×10²⁰ cm⁻³)", "HSE06": 0.33, "r²SCAN": 0.342, "TASK": 0.32, "LAK": 0.349}, {"member": "3.12% of the C sites (1.5×10²¹ cm⁻³)", "HSE06": 0.355, "r²SCAN": 0.371, "TASK": 0.347, "LAK": 0.376}, {"member": "3.7% of the C sites (1.8×10²¹ cm⁻³)", "HSE06": 0.366, "r²SCAN": 0.384, "TASK": 0.358, "LAK": 0.389}, {"member": "6.25% of the C sites (3.0×10²¹ cm⁻³)", "note": "In HSE06, r²SCAN, TASK and LAK its effect on the Fermi level is uncertain.", "HSE06": 0.387, "r²SCAN": 0.411, "TASK": 0.383, "LAK": 0.41}], "agreement": {"margin": 0.03, "all methods": {"on_each_member's_sign": {"agree": 5, "disagree": 0}, "on_each_pair's_order": {"agree": 6, "disagree": 0, "too_close_to_tell": 4}}, "TASK against r²SCAN": {"on_each_member's_sign": {"agree": 5, "disagree": 0}, "on_each_pair's_order": {"agree": 6, "disagree": 0, "too_close_to_tell": 4}, "mean_difference": -0.0238, "mean_absolute_difference_as_percent_of_the_mean_size": 6.5, "mean_absolute_difference_in_changes_between_members_as_percent_of_their_mean_size": 10.4}, "LAK against r²SCAN": {"on_each_member's_sign": {"agree": 5, "disagree": 0}, "on_each_pair's_order": {"agree": 6, "disagree": 0, "too_close_to_tell": 4}, "mean_difference": 0.005, "mean_absolute_difference_as_percent_of_the_mean_size": 1.5, "mean_absolute_difference_in_changes_between_members_as_percent_of_their_mean_size": 10.4}, "HSE06 against r²SCAN": {"on_each_member's_sign": {"agree": 4, "disagree": 0}, "on_each_pair's_order": {"agree": 3, "disagree": 0, "too_close_to_tell": 3}, "mean_difference": -0.0175, "mean_absolute_difference_as_percent_of_the_mean_size": 4.6, "mean_absolute_difference_in_changes_between_members_as_percent_of_their_mean_size": 17.3}}}, {"quantity": "the electrons' optical mass over that of the undoped host's rigid bands with as many, less one, in %", "methods_and_checks": ["Plane-wave PAW calculations in VASP 6.6.1 (our patched build) of ordered supercells with the undoped lattice, on r²SCAN's structures (with rVV10 in a layered host), with no spin–orbit coupling. Our own script unfolds their bands onto the host's. Between two shapes of cell, for 120 donors and acceptors in r²SCAN, the dopant's effect on the Fermi level differed by a median of 0.006 eV (2% of its depth), and for one in ten by over 0.04 eV (9%). Its effect on the mass differed by under 4% of the mass for nine in ten."], "members": [{"r²SCAN": 0.0, "TASK": 0.0, "LAK": 0.0}, {"member": "1.56% of the C sites (7.6×10²⁰ cm⁻³)", "HSE06": -1.0, "r²SCAN": 0.0, "TASK": 0.0, "LAK": 0.0}, {"member": "3.12% of the C sites (1.5×10²¹ cm⁻³)", "HSE06": -2.0, "r²SCAN": 0.0, "TASK": 0.0, "LAK": -1.0}, {"member": "3.7% of the C sites (1.8×10²¹ cm⁻³)", "HSE06": -1.0, "r²SCAN": 1.0, "TASK": 1.0, "LAK": 0.0}, {"member": "6.25% of the C sites (3.0×10²¹ cm⁻³)", "note": "In HSE06, r²SCAN, TASK and LAK its effect on the Fermi level is uncertain.", "HSE06": -4.0, "r²SCAN": 0.0, "TASK": -1.0, "LAK": -2.0}], "agreement": {"margin": 8.0, "all methods": {"on_each_member's_sign": {"agree": 0, "disagree": 0, "too_close_to_tell": 5}, "on_each_pair's_order": {"agree": 0, "disagree": 0, "too_close_to_tell": 10}}, "TASK against r²SCAN": {"on_each_member's_sign": {"agree": 0, "disagree": 0, "too_close_to_tell": 5}, "on_each_pair's_order": {"agree": 0, "disagree": 0, "too_close_to_tell": 10}, "mean_difference": -0.2, "mean_absolute_difference_as_percent_of_the_mean_size": null, "mean_absolute_difference_in_changes_between_members_as_percent_of_their_mean_size": null}, "LAK against r²SCAN": {"on_each_member's_sign": {"agree": 0, "disagree": 0, "too_close_to_tell": 5}, "on_each_pair's_order": {"agree": 0, "disagree": 0, "too_close_to_tell": 10}, "mean_difference": -0.8, "mean_absolute_difference_as_percent_of_the_mean_size": null, "mean_absolute_difference_in_changes_between_members_as_percent_of_their_mean_size": null}, "HSE06 against r²SCAN": {"on_each_member's_sign": {"agree": 0, "disagree": 0, "too_close_to_tell": 4}, "on_each_pair's_order": {"agree": 0, "disagree": 0, "too_close_to_tell": 6}, "mean_difference": -2.25, "mean_absolute_difference_as_percent_of_the_mean_size": null, "mean_absolute_difference_in_changes_between_members_as_percent_of_their_mean_size": null}}}, {"quantity": "the lattice's mean linear strain over the dopants' density, in Å³", "methods_and_checks": ["r²SCAN in VASP 6.6.1 (our patched build): the stress of an ordered supercell, relaxed at the undoped lattice, over the host's stiffness. Against measured lattices, for 17 dopants in Si, Ge, diamond, GaAs, GaSb and two oxides, the median error in the strain over the dopants' density was 0.25 Å³, or 9%, with every sign right, which passed our check. In those oxides, Nb's in SrTiO₃ was 1% too large, and Sn's in In₂O₃ 37% too small. It has no layered host."], "members": [{"r²SCAN": 3.8}, {"member": "1.56% of the C sites (7.6×10²⁰ cm⁻³)", "r²SCAN": 3.85}, {"member": "3.12% of the C sites (1.5×10²¹ cm⁻³)", "r²SCAN": 3.88}, {"member": "3.7% of the C sites (1.8×10²¹ cm⁻³)", "r²SCAN": 3.95}, {"member": "6.25% of the C sites (3.0×10²¹ cm⁻³)", "note": "In HSE06, r²SCAN, TASK and LAK its effect on the Fermi level is uncertain.", "r²SCAN": 3.94}]}]}